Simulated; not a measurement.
{"series": "F at the O vacancy of amorphous InGaZn₄O₇ in a stack of amorphous HfO₂ on amorphous InGaZn₄O₇, by its depth at interface 1, amorphous InGaZn₄O₇ under amorphous HfO₂", "what_changes": "its depth, and with it the local bonds and strain, which differ from site to site", "about": "These values are gathered from the members' own records, and the series may have further members that aren't given here. A pair of members is compared in the methods that have both. The methods disagree on it if two put it in opposite orders, each by more than any stated margin, and it's otherwise too close to tell if one is within that margin. Signs are counted likewise. A percentage is null where the mean size is within the margin. Agreement between methods doesn't show that they're right.", "quantities": [{"quantity": "the binding energy against the free atoms or radicals, in eV, with the Fermi level at mid-gap in amorphous InGaZn₄O₇", "methods_and_checks": ["Plane-wave PAW DFT, with waves that fade out about a cutoff of 510 eV and end at 561, the one k-point (¼, ¼, ¼) and 0.01 eV of Gaussian smearing. The meta-GGA r²SCAN and the screened hybrid HSE06 each relaxed all the atoms, at a fixed lattice. The learned potential PET-MAD proposed the forms. Each defect is in its lowest held charge, and a group such as OH is whole unless a note says otherwise. A layer's band edges are calculated apart, in the same functional on a k-mesh, and lined up by the potential at its inner atoms. They are the bulk material's, and lack a thin layer's confinement, though a monolayer's are those of the lone sheet. A crystal's have r²SCAN's shift from spin–orbit coupling, which nothing else has, and a glass's lie in the tails of its bands. Against 10 measured activation energies of H₂'s reaction with dangling bonds and of the H's loss, with zero-point terms, HSE06 was 0.35 eV off on average (16% of their size). That missed our marks, but beat predicting no change between like cases. The others' mean misses were: HISS 0.36 eV (17%), r²SCAN 0.39 eV (18%). At the Si and Ge of a channel, its barriers counted from H₂ in the gas were on average 0.33 eV too low (21%), and its energies to free an H atom 0.48 eV too high (18%). Some of the measured barriers count from H₂ dissolved in the oxide, which could move that first error by 0.1 eV (6%) either way. Those are all in Si, SiGe, SiC or SiO₂, and no other material's, passivant's or step's energy was checked. r²SCAN's anharmonic X–H stretches were on average 2.6% from 12 measured ones, some of them on free surfaces. That failed our check, as it did no better between like cases than predicting no change. Against 10 measured levels of dangling bonds at Si and SiC under SiO₂, HSE06 was 0.58 eV off on average (28% of the gap). That failed our check, as it did no better between like cases than predicting no change. On Si its +1/0 levels were on average 0.31 eV too low (28%), and its 0/−1 levels 0.13 eV too high (12%). On SiC those of a C adatom over a second-layer C, which may not be the measured centre, were 2.01 eV too high (62%). Against 46 measured levels of main-group defects in bulk crystals, placed in the middle of such stacks' channels, HSE06 gave a value for 43, and was 0.13 eV off on average (7% of the gap). That missed our marks, but beat predicting no change between like cases. Against 24 measured levels of transition metals placed likewise, HSE06 was 0.18 eV off on average (13% of the gap). That passed our check. Against 9 measured levels in insulators, which are less surely assigned, HSE06 gave a value for 7, and was 0.54 eV off on average (8% of the insulator's calculated gap), mostly too low. That missed our marks, but beat predicting no change between like cases. Against 36 measured valence offsets at insulators, HSE06 was 0.73 eV off on average (36% of their size), mostly too low. That missed our marks, but beat predicting no change between like cases. HSE06's isotropic hyperfine couplings were a median of 22% from 9 measured ones. That missed our marks, but beat predicting no change between like cases."], "members": [{"member": "at a depth of 0.6 Å (O142, which was bonded to one Ga, one Hf and one Zn)", "note": "At mid-gap HSE06 has the charge +2 when bare, and +1 with the passivant. Bare: In HSE06's charge +2 and +1 the atoms that have moved or rebonded reach nearly or right across the cell, so that form may need its own periodic images. Bare: In r²SCAN charge +2 lies 1.83 eV lower, by its relaxation alone, once the defect has moved to a site nearby, which isn't counted here. Bare: In HSE06's charge +2 the stack has rebonded well beyond the defect, and an atom over 5 Å away has moved by over 1 Å. Its energy and levels include that rearrangement. "}, {"member": "at a depth of 1.8 Å (O92, which was bonded to two Zn, one Ga and one In)", "note": "At mid-gap HSE06 has the charge +2 when bare, and +1 with the passivant.", "HISS": 3.18, "r²SCAN": 3.81}, {"member": "at a depth of 2.7 Å (O84, which was bonded to three Zn and one Ga)", "note": "At mid-gap HSE06 has the charge +2 when bare, and +1 with the passivant. Bare: In HSE06's charge +2 the atoms that have moved or rebonded reach nearly or right across the cell, so that form may need its own periodic images. Bare: In HSE06's charge +2 the stack has rebonded well beyond the defect, and an atom over 5 Å away has moved by over 1 Å. Its energy and levels include that rearrangement. "}, {"member": "at a depth of 6.7 Å (O86, which was bonded to two Ga and one Zn)", "note": "At mid-gap HSE06 has the charge +2 when bare, and +1 with the passivant. Bare: In HSE06's charge +2 the atoms that have moved or rebonded reach nearly or right across the cell, so that form may need its own periodic images. Bare: In charge +1 the atoms ended in different forms in HSE06 and r²SCAN, so part of their difference is one of structure.", "HSE06": 3.05, "HISS": 3.18, "r²SCAN": 3.72}]}, {"quantity": "the energy that passivation takes up, in eV, with atoms exchanged with their elements and the Fermi level at mid-gap in amorphous InGaZn₄O₇", "methods_and_checks": ["Plane-wave PAW DFT, with waves that fade out about a cutoff of 510 eV and end at 561, the one k-point (¼, ¼, ¼) and 0.01 eV of Gaussian smearing. The meta-GGA r²SCAN and the screened hybrid HSE06 each relaxed all the atoms, at a fixed lattice. The learned potential PET-MAD proposed the forms. Each defect is in its lowest held charge, and a group such as OH is whole unless a note says otherwise. A layer's band edges are calculated apart, in the same functional on a k-mesh, and lined up by the potential at its inner atoms. They are the bulk material's, and lack a thin layer's confinement, though a monolayer's are those of the lone sheet. A crystal's have r²SCAN's shift from spin–orbit coupling, which nothing else has, and a glass's lie in the tails of its bands. Against 10 measured activation energies of H₂'s reaction with dangling bonds and of the H's loss, with zero-point terms, HSE06 was 0.35 eV off on average (16% of their size). That missed our marks, but beat predicting no change between like cases. The others' mean misses were: HISS 0.36 eV (17%), r²SCAN 0.39 eV (18%). At the Si and Ge of a channel, its barriers counted from H₂ in the gas were on average 0.33 eV too low (21%), and its energies to free an H atom 0.48 eV too high (18%). Some of the measured barriers count from H₂ dissolved in the oxide, which could move that first error by 0.1 eV (6%) either way. Those are all in Si, SiGe, SiC or SiO₂, and no other material's, passivant's or step's energy was checked. r²SCAN's anharmonic X–H stretches were on average 2.6% from 12 measured ones, some of them on free surfaces. That failed our check, as it did no better between like cases than predicting no change. Against 10 measured levels of dangling bonds at Si and SiC under SiO₂, HSE06 was 0.58 eV off on average (28% of the gap). That failed our check, as it did no better between like cases than predicting no change. On Si its +1/0 levels were on average 0.31 eV too low (28%), and its 0/−1 levels 0.13 eV too high (12%). On SiC those of a C adatom over a second-layer C, which may not be the measured centre, were 2.01 eV too high (62%). Against 46 measured levels of main-group defects in bulk crystals, placed in the middle of such stacks' channels, HSE06 gave a value for 43, and was 0.13 eV off on average (7% of the gap). That missed our marks, but beat predicting no change between like cases. Against 24 measured levels of transition metals placed likewise, HSE06 was 0.18 eV off on average (13% of the gap). That passed our check. Against 9 measured levels in insulators, which are less surely assigned, HSE06 gave a value for 7, and was 0.54 eV off on average (8% of the insulator's calculated gap), mostly too low. That missed our marks, but beat predicting no change between like cases. Against 36 measured valence offsets at insulators, HSE06 was 0.73 eV off on average (36% of their size), mostly too low. That missed our marks, but beat predicting no change between like cases. HSE06's isotropic hyperfine couplings were a median of 22% from 9 measured ones. That missed our marks, but beat predicting no change between like cases."], "members": [{"member": "at a depth of 0.6 Å (O142, which was bonded to one Ga, one Hf and one Zn)", "note": "At mid-gap HSE06 has the charge +2 when bare, and +1 with the passivant. Bare: In HSE06's charge +2 and +1 the atoms that have moved or rebonded reach nearly or right across the cell, so that form may need its own periodic images. Bare: In r²SCAN charge +2 lies 1.83 eV lower, by its relaxation alone, once the defect has moved to a site nearby, which isn't counted here. Bare: In HSE06's charge +2 the stack has rebonded well beyond the defect, and an atom over 5 Å away has moved by over 1 Å. Its energy and levels include that rearrangement. "}, {"member": "at a depth of 1.8 Å (O92, which was bonded to two Zn, one Ga and one In)", "note": "At mid-gap HSE06 has the charge +2 when bare, and +1 with the passivant.", "HSE06": -2.34, "HISS": -2.53, "r²SCAN": -2.95}, {"member": "at a depth of 2.7 Å (O84, which was bonded to three Zn and one Ga)", "note": "At mid-gap HSE06 has the charge +2 when bare, and +1 with the passivant. Bare: In HSE06's charge +2 the atoms that have moved or rebonded reach nearly or right across the cell, so that form may need its own periodic images. Bare: In HSE06's charge +2 the stack has rebonded well beyond the defect, and an atom over 5 Å away has moved by over 1 Å. Its energy and levels include that rearrangement. "}, {"member": "at a depth of 6.7 Å (O86, which was bonded to two Ga and one Zn)", "note": "At mid-gap HSE06 has the charge +2 when bare, and +1 with the passivant. Bare: In HSE06's charge +2 the atoms that have moved or rebonded reach nearly or right across the cell, so that form may need its own periodic images. Bare: In charge +1 the atoms ended in different forms in HSE06 and r²SCAN, so part of their difference is one of structure.", "HSE06": -2.27, "HISS": -2.53, "r²SCAN": -2.87}]}]}